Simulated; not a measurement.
{"formula": "EuCu4Al8", "space_group": "I4/mmm", "property": "Mössbauer parameters", "of": {"nucleus": "151Eu"}, "method": {"name": "r²SCAN", "program": "dft", "known_error": "In our tests its isomer shifts missed 26 measured ones by 1.3 mm/s on average, of a range of 14."}, "notes": ["The parameters are for atoms at rest. Velocities are for the γ ray of 21.54 keV. The coupling is eQVzz, for the ground level's tabulated quadrupole moment Q of +903 mb (Stone, IAEA, INDC(NDS)-0833, 2021).", "The isomer shift is against EuF₃, from the density at the nucleus by a straight line that is fitted to the measured shifts of 26 sites. It spreads the shifts of Eu(II) about half as widely again as they are measured. For Eu(III) it has held only in oxides and a fluoride. Beside Cl and Br, r²SCAN left that ion partly divalent, and its shift 4 mm/s too low. We haven't compared this nucleus's calculated couplings with measured ones.", "Spin–orbit coupling is left out, which can move the gradients at and beside Eu. In our tests it moved some heavy elements' by next to nothing, and Bi's in Bi₂Se₃ by over half.", "The gradients are those of the magnetic state, whose order, uneven filling of the orbitals or slight distortion can give a site a gradient or an asymmetry that the structure's symmetry forbids.", "In a metal, Eu that is really trivalent or of intermediate valence can come out too nearly divalent, with a shift that is several mm/s too low.", "The remaining notes are on the crystal's structure and ground state.", "r²SCAN puts Eu's filled 4f levels too high, which narrows the gap of a compound of divalent Eu or closes it, and its volume can be 5% too small. It also binds trivalent Eu too weakly, by about 0.6 eV for each Eu atom beyond its usual error, in our test against measurement.", "r²SCAN can choose the wrong magnetic order in a metal."], "values": {"sites": {"Eu": {"isomer_shift_mm_per_s": -7.0, "quadrupole_coupling_mm_per_s": 2.22, "Vzz_1e21_V_per_m2": 1.77, "asymmetry": 0, "Vzz_axis": "along c"}}}, "structure": {"cell": {"a": 8.793, "c": 5.109}, "sites": [["Eu", "2a", 0, 0, 0], ["Cu", "8f", 0.25, 0.25, 0.25], ["Al", "8i", 0.3482, 0, 0], ["Al", "8j", 0.2788, 0.5, 0]], "relaxed_in": "r²SCAN", "starting_structure": "a calculated one from the Materials Project"}, "ground_state": {"method": "r²SCAN", "program": "dft", "energy_above_hull_meV_per_atom": 0, "magnetic_order": "antiferromagnetic"}, "notes_on_the_results": {"notes": ["No hyperfine field is given, since in our tests at Eu and Gd its contact part was 3 to 8 times the whole measured field."]}, "run_times": {"this_property": ["r²SCAN single point with electric field gradients, 2 runs (26 atoms, spin-polarised): 29 s (128 k-points) and 31 s (250 k-points) on 16 vCPUs (AMD EPYC)."]}}